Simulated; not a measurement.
{"formula": "Sc3Hf3FeAs2", "space_group": "P-62m", "property": "Bader charges", "method": {"name": "r²SCAN, with Bader's analysis of the density", "program": "our DFT code", "known_error": "In our tests on over 100 crystals, our DFT code's and VASP's mean charges of an element differed by 0.01 e in the median, and by about 0.3 e at most, in perchlorates, where our DFT code's match a calculation with all the electrons."}, "notes": ["A Bader charge is not an oxidation state: in a salt it's usually smaller, and in an alloy it also counts how the atoms share the space.", "Our own script averages the atoms' charges, and gives any maximum of the density on a bond between two like atoms of a non-metal or metalloid to those atoms.", "Electrons between the atoms, as in an electride, count as an atom's unless the density has a maximum there.", "The values leave out spin–orbit coupling.", "The remaining notes are on the crystal's structure and ground state.", "r²SCAN puts the magnetic metals Cr, Fe and Co too low in energy beside many of their compounds, so one that has been made can seem unstable, most of all where that element is among its competing phases.", "r²SCAN can give a metal moments that are too large, or that the real one lacks, and can choose the wrong order."], "values": {"mean_charges_e": {"Sc": 1.43, "Hf": 0.72, "Fe": -2.48, "As": -1.98}, "mean_basin_volumes_Å3": {"Sc": 12.3, "Hf": 19.4, "Fe": 24.1, "As": 28.9}}, "structure": {"cell": {"a": 7.332, "c": 3.805}, "sites": [["Sc", "3f", 0.4078, 0, 0], ["Hf", "3g", 0.7607, 0, 0.5], ["Fe", "1a", 0, 0, 0], ["As", "2d", "1/3", "2/3", 0.5]], "relaxed_in": "r²SCAN", "starting_structure": "a calculated one from the Open Quantum Materials Database"}, "ground_state": {"method": "r²SCAN", "program": "our DFT code", "energy_above_hull_meV_per_atom": 79, "magnetic_order": "ferromagnetic"}, "run_times": {"this_property": ["Our DFT code, r²SCAN single point with Bader charges (9 atoms, 624 k-points, spin-polarised): 5.5 min on 4 vCPUs (Intel Xeon)."]}}